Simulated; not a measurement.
{"formula": "C", "space_group": "P6/mmm", "property": "Bader charges", "method": {"name": "r²SCAN+rVV10, with Bader's analysis of the density", "program": "our DFT code", "known_error": "In our tests on over 100 crystals, our DFT code's and VASP's mean charges of an element differed by 0.01 e in the median, and by about 0.3 e at most, in perchlorates, where our DFT code's match a calculation with all the electrons."}, "notes": ["A Bader charge is not an oxidation state: in a salt it's usually smaller, and in an alloy it also counts how the atoms share the space.", "Our own script averages the atoms' charges, and gives any maximum of the density on a bond between two like atoms of a non-metal or metalloid to those atoms.", "Electrons between the atoms, as in an electride, count as an atom's unless the density has a maximum there."], "caution": "The crystal's structure or ground state is in some doubt; see the notes after the results.", "structure": {"cell": {"a": 2.455, "c": 3.548}, "sites": [["C", "2c", "1/3", "2/3", 0]], "relaxed_in": "r²SCAN+rVV10", "starting_structure": "a calculated one from the Alexandria database"}, "values": {"mean_charges_e": {"C": 0.0}, "mean_basin_volumes_Å3": {"C": 9.3}}, "ground_state": {"method": "r²SCAN+rVV10", "program": "our DFT code", "energy_above_hull_meV_per_atom": 12, "magnetic_order": "none"}, "notes_on_the_results": {"notes": ["The remaining notes are on the crystal's structure and ground state.", "The crystal's relaxation moved far from the starting structure.", "Another structure of this formula, a measured one (COD 1200018) in space group R-3m, lies 11 meV per atom below the crystal."]}, "run_times": {"this_property": ["Our DFT code, r²SCAN+rVV10 single point with Bader charges (2 atoms, 13,851 k-points): 5 s on 4 vCPUs (AMD EPYC)."]}}